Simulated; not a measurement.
{"formula": "Ru2Si3", "space_group": "Pbcn", "property": "shifts of the vibrations at Γ with pressure", "method": {"name": "harmonic modes at Γ, from force constants by perturbation theory in r²SCAN, in cells with 2% less and more volume, with the shape and atoms relaxed", "program": "The DFT code, with our own scripts for the modes and their slopes", "known_error": "In our tests on 14 insulators without moments, half of 62 measured slopes, all under 10 cm⁻¹ per GPa, were met within 0.4, and nine in ten within 1.1."}, "notes": ["A Grüneisen parameter is −d ln ν/d ln V, and a slope is that times the frequency over the bulk modulus, both at zero pressure and 0 K.", "In our tests, two codes' Grüneisen parameters differed by up to 0.15 for lines above 170 cm⁻¹, and mostly by up to 0.4 for those from 90 to 150, and none under 90 was compared. For a line near 90 cm⁻¹ that pressure softens fast, they were −5.9 and −4.4.", "Polar modes are taken at their transverse frequencies.", "The remaining notes are on the crystal's structure and ground state.", "In an intermetallic compound, boride, carbide or silicide of a transition metal, the gap in r²SCAN can be too wide as well as too narrow."], "caution": "The crystal's structure or ground state is in some doubt; see the notes after the results.", "structure": {"cell": {"a": 11.084, "b": 8.946, "c": 5.536}, "sites": [["Ru", "4c", 0, 0.0399, 0.25], ["Ru", "4c", 0, 0.5761, 0.25], ["Ru", "8d", 0.2456, 0.1877, 0.2372], ["Si", "8d", 0.0739, 0.2062, 0.9428], ["Si", "8d", 0.1328, 0.3972, 0.3964], ["Si", "8d", 0.1792, 0.0631, 0.5869]], "relaxed_in": "r²SCAN", "starting_structure": "a calculated one from the Materials Project"}, "values": {"highest_mode_slope_cm-1_per_GPa": 3.6, "highest_mode_gruneisen_parameter": 1.52, "least_gruneisen_parameter_of_modes_from_50_cm-1": -2.6, "modes": [{"frequency_cm-1": 75, "symmetry": "B1g", "allowed_in": "Raman", "gruneisen_parameter": -2.6, "slope_cm-1_per_GPa": -0.9, "kinetic_energy_and_motion": "Si 85%"}, {"frequency_cm-1": 77, "symmetry": "B3g", "allowed_in": "Raman", "gruneisen_parameter": 0.7, "slope_cm-1_per_GPa": 0.2, "kinetic_energy_and_motion": "Si 85%, Ru 15%"}, {"frequency_cm-1": 84, "symmetry": "Au", "allowed_in": "neither Raman nor infrared", "gruneisen_parameter": 0.6, "slope_cm-1_per_GPa": 0.2, "kinetic_energy_and_motion": "Si 76%, Ru 24%"}, {"frequency_cm-1": 93, "symmetry": "B3u", "allowed_in": "infrared", "gruneisen_parameter": 0.1, "slope_cm-1_per_GPa": 0.1, "kinetic_energy_and_motion": "Ru 65%, Si 35%"}, {"frequency_cm-1": 95, "symmetry": "B2u", "allowed_in": "infrared", "gruneisen_parameter": 0.8, "slope_cm-1_per_GPa": 0.4, "kinetic_energy_and_motion": "Si 86%"}, {"frequency_cm-1": 97, "symmetry": "B1u", "allowed_in": "infrared", "gruneisen_parameter": 0.3, "slope_cm-1_per_GPa": 0.1, "kinetic_energy_and_motion": "Si 80%, Ru 20%"}, {"frequency_cm-1": 101, "symmetry": "Ag", "allowed_in": "Raman", "gruneisen_parameter": 0.1, "slope_cm-1_per_GPa": 0.1, "kinetic_energy_and_motion": "Si 78%, Ru 22%"}, {"frequency_cm-1": 112, "symmetry": "Ag", "allowed_in": "Raman", "gruneisen_parameter": 1.6, "slope_cm-1_per_GPa": 0.8, "kinetic_energy_and_motion": "Ru 51%, Si 49%"}, {"frequency_cm-1": 121, "symmetry": "B3u", "allowed_in": "infrared", "gruneisen_parameter": 1.1, "slope_cm-1_per_GPa": 0.6, "kinetic_energy_and_motion": "Ru 59%, Si 41%"}, {"frequency_cm-1": 129, "symmetry": "B3g", "allowed_in": "Raman", "gruneisen_parameter": 1.2, "slope_cm-1_per_GPa": 0.8, "kinetic_energy_and_motion": "Ru 73%, Si 27%"}, {"frequency_cm-1": 129, "symmetry": "B1g", "allowed_in": "Raman", "gruneisen_parameter": 2.2, "slope_cm-1_per_GPa": 1.3, "kinetic_energy_and_motion": "Ru 69%, Si 31%"}, {"frequency_cm-1": 137, "symmetry": "B1u", "allowed_in": "infrared", "gruneisen_parameter": 1.5, "slope_cm-1_per_GPa": 0.9, "kinetic_energy_and_motion": "Ru 83%, Si 17%"}, {"frequency_cm-1": 140, "symmetry": "B2g", "allowed_in": "Raman", "gruneisen_parameter": 0.8, "slope_cm-1_per_GPa": 0.5, "kinetic_energy_and_motion": "Si 67%, Ru 33%"}, {"frequency_cm-1": 140, "symmetry": "Au", "allowed_in": "neither Raman nor infrared", "gruneisen_parameter": 0.6, "slope_cm-1_per_GPa": 0.4, "kinetic_energy_and_motion": "Ru 73%, Si 27%"}, {"frequency_cm-1": 151, "symmetry": "B1g", "allowed_in": "Raman", "gruneisen_parameter": 1.0, "slope_cm-1_per_GPa": 0.7, "kinetic_energy_and_motion": "Ru 66%, Si 34%"}, {"frequency_cm-1": 154, "symmetry": "B3u", "allowed_in": "infrared", "gruneisen_parameter": 1.1, "slope_cm-1_per_GPa": 0.8, "kinetic_energy_and_motion": "Ru 83%, Si 17%"}, {"frequency_cm-1": 158, "symmetry": "B3g", "allowed_in": "Raman", "gruneisen_parameter": 1.9, "slope_cm-1_per_GPa": 1.4, "kinetic_energy_and_motion": "Ru 66%, Si 34%"}, {"frequency_cm-1": 160, "symmetry": "B2u", "allowed_in": "infrared", "gruneisen_parameter": 0.8, "slope_cm-1_per_GPa": 0.6, "kinetic_energy_and_motion": "Ru 85%"}, {"frequency_cm-1": 164, "symmetry": "Au", "allowed_in": "neither Raman nor infrared", "gruneisen_parameter": 1.0, "slope_cm-1_per_GPa": 0.8, "kinetic_energy_and_motion": "Ru 70%, Si 30%"}, {"frequency_cm-1": 168, "symmetry": "B1u", "allowed_in": "infrared", "gruneisen_parameter": 1.8, "slope_cm-1_per_GPa": 1.4, "kinetic_energy_and_motion": "Ru 84%, Si 16%"}, {"frequency_cm-1": 170, "symmetry": "B1u", "allowed_in": "infrared", "gruneisen_parameter": 1.08, "slope_cm-1_per_GPa": 0.8, "kinetic_energy_and_motion": "Ru 80%, Si 20%"}, {"frequency_cm-1": 173, "symmetry": "B3u", "allowed_in": "infrared", "gruneisen_parameter": 1.32, "slope_cm-1_per_GPa": 1.1, "kinetic_energy_and_motion": "Ru 65%, Si 35%"}, {"frequency_cm-1": 186, "symmetry": "B3g", "allowed_in": "Raman", "gruneisen_parameter": 1.36, "slope_cm-1_per_GPa": 1.2, "kinetic_energy_and_motion": "Si 50%, Ru 50%"}, {"frequency_cm-1": 186, "symmetry": "Ag", "allowed_in": "Raman", "gruneisen_parameter": 1.51, "slope_cm-1_per_GPa": 1.3, "kinetic_energy_and_motion": "Ru 87%"}, {"frequency_cm-1": 189, "symmetry": "B2u", "allowed_in": "infrared", "gruneisen_parameter": 0.92, "slope_cm-1_per_GPa": 0.8, "kinetic_energy_and_motion": "Ru 78%, Si 22%"}, {"frequency_cm-1": 191, "symmetry": "B2g", "allowed_in": "Raman", "gruneisen_parameter": 1.78, "slope_cm-1_per_GPa": 1.6, "kinetic_energy_and_motion": "Ru 81%, Si 19%"}, {"frequency_cm-1": 191, "symmetry": "Ag", "allowed_in": "Raman", "gruneisen_parameter": 1.02, "slope_cm-1_per_GPa": 0.9, "kinetic_energy_and_motion": "Ru 84%, Si 16%"}, {"frequency_cm-1": 193, "symmetry": "B3u", "allowed_in": "infrared", "gruneisen_parameter": 1.7, "slope_cm-1_per_GPa": 1.5, "kinetic_energy_and_motion": "Si 83%, Ru 17%"}, {"frequency_cm-1": 198, "symmetry": "B1g", "allowed_in": "Raman", "gruneisen_parameter": 1.68, "slope_cm-1_per_GPa": 1.5, "kinetic_energy_and_motion": "Ru 58%, Si 42%"}, {"frequency_cm-1": 201, "symmetry": "B2g", "allowed_in": "Raman", "gruneisen_parameter": 1.69, "slope_cm-1_per_GPa": 1.6, "kinetic_energy_and_motion": "Ru 73%, Si 27%"}, {"frequency_cm-1": 201, "symmetry": "B1u", "allowed_in": "infrared", "gruneisen_parameter": 1.51, "slope_cm-1_per_GPa": 1.4, "kinetic_energy_and_motion": "Ru 77%, Si 23%"}, {"frequency_cm-1": 202, "symmetry": "B3g", "allowed_in": "Raman", "gruneisen_parameter": 1.28, "slope_cm-1_per_GPa": 1.2, "kinetic_energy_and_motion": "Si 70%, Ru 30%"}, {"frequency_cm-1": 204, "symmetry": "B1u", "allowed_in": "infrared", "gruneisen_parameter": 1.18, "slope_cm-1_per_GPa": 1.1, "kinetic_energy_and_motion": "Ru 77%, Si 23%"}, {"frequency_cm-1": 214, "symmetry": "B1g", "allowed_in": "Raman", "gruneisen_parameter": 1.55, "slope_cm-1_per_GPa": 1.5, "kinetic_energy_and_motion": "Ru 71%, Si 29%"}, {"frequency_cm-1": 214, "symmetry": "B2g", "allowed_in": "Raman", "gruneisen_parameter": 0.79, "slope_cm-1_per_GPa": 0.8, "kinetic_energy_and_motion": "Ru 72%, Si 28%"}, {"frequency_cm-1": 219, "symmetry": "B2g", "allowed_in": "Raman", "gruneisen_parameter": 1.61, "slope_cm-1_per_GPa": 1.6, "kinetic_energy_and_motion": "Si 65%, Ru 35%"}, {"frequency_cm-1": 219, "symmetry": "Au", "allowed_in": "neither Raman nor infrared", "gruneisen_parameter": 1.63, "slope_cm-1_per_GPa": 1.6, "kinetic_energy_and_motion": "Ru 86%"}, {"frequency_cm-1": 219, "symmetry": "B1u", "allowed_in": "infrared", "gruneisen_parameter": 1.52, "slope_cm-1_per_GPa": 1.5, "kinetic_energy_and_motion": "Si 59%, Ru 41%"}, {"frequency_cm-1": 220, "symmetry": "Ag", "allowed_in": "Raman", "gruneisen_parameter": 1.38, "slope_cm-1_per_GPa": 1.4, "kinetic_energy_and_motion": "Ru 86%"}, {"frequency_cm-1": 223, "symmetry": "Au", "allowed_in": "neither Raman nor infrared", "gruneisen_parameter": 1.54, "slope_cm-1_per_GPa": 1.6, "kinetic_energy_and_motion": "Ru 80%, Si 20%"}, {"frequency_cm-1": 224, "symmetry": "B3u", "allowed_in": "infrared", "gruneisen_parameter": 1.66, "slope_cm-1_per_GPa": 1.7, "kinetic_energy_and_motion": "Si 62%, Ru 38%"}, {"frequency_cm-1": 225, "symmetry": "B1g", "allowed_in": "Raman", "gruneisen_parameter": 1.62, "slope_cm-1_per_GPa": 1.7, "kinetic_energy_and_motion": "Ru 55%, Si 45%"}, {"frequency_cm-1": 229, "symmetry": "B3g", "allowed_in": "Raman", "gruneisen_parameter": 1.12, "slope_cm-1_per_GPa": 1.2, "kinetic_energy_and_motion": "Ru 84%, Si 16%"}, {"frequency_cm-1": 231, "symmetry": "B2u", "allowed_in": "infrared", "gruneisen_parameter": 1.93, "slope_cm-1_per_GPa": 2.1, "kinetic_energy_and_motion": "Si 68%, Ru 32%"}, {"frequency_cm-1": 234, "symmetry": "B2g", "allowed_in": "Raman", "gruneisen_parameter": 1.58, "slope_cm-1_per_GPa": 1.7, "kinetic_energy_and_motion": "Ru 64%, Si 36%"}, {"frequency_cm-1": 235, "symmetry": "B1g", "allowed_in": "Raman", "gruneisen_parameter": 1.17, "slope_cm-1_per_GPa": 1.3, "kinetic_energy_and_motion": "Ru 89%"}, {"frequency_cm-1": 235, "symmetry": "Ag", "allowed_in": "Raman", "gruneisen_parameter": 1.38, "slope_cm-1_per_GPa": 1.5, "kinetic_energy_and_motion": "Ru 92%"}, {"frequency_cm-1": 236, "symmetry": "Au", "allowed_in": "neither Raman nor infrared", "gruneisen_parameter": 1.34, "slope_cm-1_per_GPa": 1.5, "kinetic_energy_and_motion": "Ru 88%"}, {"frequency_cm-1": 240, "symmetry": "B3g", "allowed_in": "Raman", "gruneisen_parameter": 1.12, "slope_cm-1_per_GPa": 1.2, "kinetic_energy_and_motion": "Ru 77%, Si 23%"}, {"frequency_cm-1": 243, "symmetry": "B1u", "allowed_in": "infrared", "gruneisen_parameter": 1.1, "slope_cm-1_per_GPa": 1.2, "kinetic_energy_and_motion": "Ru 66%, Si 34%"}, {"frequency_cm-1": 247, "symmetry": "Au", "allowed_in": "neither Raman nor infrared", "gruneisen_parameter": 1.33, "slope_cm-1_per_GPa": 1.5, "kinetic_energy_and_motion": "Si 87%"}, {"frequency_cm-1": 254, "symmetry": "B2g", "allowed_in": "Raman", "gruneisen_parameter": 1.62, "slope_cm-1_per_GPa": 1.9, "kinetic_energy_and_motion": "Si 60%, Ru 40%"}, {"frequency_cm-1": 256, "symmetry": "B3u", "allowed_in": "infrared", "gruneisen_parameter": 1.52, "slope_cm-1_per_GPa": 1.8, "kinetic_energy_and_motion": "Ru 84%, Si 16%"}, {"frequency_cm-1": 259, "symmetry": "B2u", "allowed_in": "infrared", "gruneisen_parameter": 1.26, "slope_cm-1_per_GPa": 1.5, "kinetic_energy_and_motion": "Si 85%"}, {"frequency_cm-1": 261, "symmetry": "Ag", "allowed_in": "Raman", "gruneisen_parameter": 1.73, "slope_cm-1_per_GPa": 2.1, "kinetic_energy_and_motion": "Si 78%, Ru 22%"}, {"frequency_cm-1": 261, "symmetry": "B1g", "allowed_in": "Raman", "gruneisen_parameter": 1.24, "slope_cm-1_per_GPa": 1.5, "kinetic_energy_and_motion": "Ru 86%"}, {"frequency_cm-1": 261, "symmetry": "B2u", "allowed_in": "infrared", "gruneisen_parameter": 1.5, "slope_cm-1_per_GPa": 1.8, "kinetic_energy_and_motion": "Ru 71%, Si 29%"}, {"frequency_cm-1": 265, "symmetry": "B3u", "allowed_in": "infrared", "gruneisen_parameter": 1.32, "slope_cm-1_per_GPa": 1.6, "kinetic_energy_and_motion": "Ru 68%, Si 32%"}, {"frequency_cm-1": 270, "symmetry": "B3g", "allowed_in": "Raman", "gruneisen_parameter": 1.51, "slope_cm-1_per_GPa": 1.9, "kinetic_energy_and_motion": "Ru 60%, Si 40%"}, {"frequency_cm-1": 271, "symmetry": "Au", "allowed_in": "neither Raman nor infrared", "gruneisen_parameter": 1.87, "slope_cm-1_per_GPa": 2.3, "kinetic_energy_and_motion": "Si 71%, Ru 29%; stretches Ru–Si"}, {"frequency_cm-1": 273, "symmetry": "B1g", "allowed_in": "Raman", "gruneisen_parameter": 1.57, "slope_cm-1_per_GPa": 2.0, "kinetic_energy_and_motion": "Si 75%, Ru 25%"}, {"frequency_cm-1": 274, "symmetry": "B1u", "allowed_in": "infrared", "gruneisen_parameter": 1.93, "slope_cm-1_per_GPa": 2.5, "kinetic_energy_and_motion": "Si 74%, Ru 26%; stretches Ru–Si"}, {"frequency_cm-1": 285, "symmetry": "Ag", "allowed_in": "Raman", "gruneisen_parameter": 1.66, "slope_cm-1_per_GPa": 2.2, "kinetic_energy_and_motion": "Si 85%"}, {"frequency_cm-1": 286, "symmetry": "B3g", "allowed_in": "Raman", "gruneisen_parameter": 1.05, "slope_cm-1_per_GPa": 1.4, "kinetic_energy_and_motion": "Ru 63%, Si 37%"}, {"frequency_cm-1": 287, "symmetry": "B2u", "allowed_in": "infrared", "gruneisen_parameter": 1.33, "slope_cm-1_per_GPa": 1.8, "kinetic_energy_and_motion": "Ru 78%, Si 22%"}, {"frequency_cm-1": 287, "symmetry": "B2g", "allowed_in": "Raman", "gruneisen_parameter": 1.33, "slope_cm-1_per_GPa": 1.8, "kinetic_energy_and_motion": "Si 55%, Ru 45%"}, {"frequency_cm-1": 290, "symmetry": "B3g", "allowed_in": "Raman", "gruneisen_parameter": 1.81, "slope_cm-1_per_GPa": 2.4, "kinetic_energy_and_motion": "Si 58%, Ru 42%; stretches Ru–Si"}, {"frequency_cm-1": 291, "symmetry": "B3u", "allowed_in": "infrared", "gruneisen_parameter": 1.59, "slope_cm-1_per_GPa": 2.1, "kinetic_energy_and_motion": "Ru 68%, Si 32%"}, {"frequency_cm-1": 294, "symmetry": "B1g", "allowed_in": "Raman", "gruneisen_parameter": 1.12, "slope_cm-1_per_GPa": 1.5, "kinetic_energy_and_motion": "Si 53%, Ru 47%"}, {"frequency_cm-1": 300, "symmetry": "B1g", "allowed_in": "Raman", "gruneisen_parameter": 1.77, "slope_cm-1_per_GPa": 2.5, "kinetic_energy_and_motion": "Ru 59%, Si 41%"}, {"frequency_cm-1": 303, "symmetry": "B3g", "allowed_in": "Raman", "gruneisen_parameter": 1.6, "slope_cm-1_per_GPa": 2.2, "kinetic_energy_and_motion": "Ru 76%, Si 24%"}, {"frequency_cm-1": 310, "symmetry": "B3u", "allowed_in": "infrared", "gruneisen_parameter": 1.65, "slope_cm-1_per_GPa": 2.4, "kinetic_energy_and_motion": "Si 85%, Ru 15%; stretches Ru–Si"}, {"frequency_cm-1": 312, "symmetry": "Ag", "allowed_in": "Raman", "gruneisen_parameter": 1.69, "slope_cm-1_per_GPa": 2.4, "kinetic_energy_and_motion": "Si 92%; stretches Ru–Si"}, {"frequency_cm-1": 312, "symmetry": "B2g", "allowed_in": "Raman", "gruneisen_parameter": 1.67, "slope_cm-1_per_GPa": 2.4, "kinetic_energy_and_motion": "Si 96%"}, {"frequency_cm-1": 314, "symmetry": "B1u", "allowed_in": "infrared", "gruneisen_parameter": 1.85, "slope_cm-1_per_GPa": 2.7, "kinetic_energy_and_motion": "Si 76%, Ru 24%; stretches Ru–Si"}, {"frequency_cm-1": 318, "symmetry": "Ag", "allowed_in": "Raman", "gruneisen_parameter": 1.74, "slope_cm-1_per_GPa": 2.6, "kinetic_energy_and_motion": "Si 88%; stretches Ru–Si"}, {"frequency_cm-1": 319, "symmetry": "B3u", "allowed_in": "infrared", "gruneisen_parameter": 1.73, "slope_cm-1_per_GPa": 2.5, "kinetic_energy_and_motion": "Si 75%, Ru 25%; stretches Ru–Si"}, {"frequency_cm-1": 322, "symmetry": "B2u", "allowed_in": "infrared", "gruneisen_parameter": 1.88, "slope_cm-1_per_GPa": 2.8, "kinetic_energy_and_motion": "Si 85%, Ru 15%; stretches Ru–Si"}, {"frequency_cm-1": 322, "symmetry": "Au", "allowed_in": "neither Raman nor infrared", "gruneisen_parameter": 1.72, "slope_cm-1_per_GPa": 2.5, "kinetic_energy_and_motion": "Si 92%; stretches Ru–Si"}, {"frequency_cm-1": 327, "symmetry": "B1u", "allowed_in": "infrared", "gruneisen_parameter": 1.77, "slope_cm-1_per_GPa": 2.7, "kinetic_energy_and_motion": "Si 88%; stretches Ru–Si"}, {"frequency_cm-1": 336, "symmetry": "B2u", "allowed_in": "infrared", "gruneisen_parameter": 1.62, "slope_cm-1_per_GPa": 2.5, "kinetic_energy_and_motion": "Si 91%; stretches Ru–Si"}, {"frequency_cm-1": 342, "symmetry": "B3u", "allowed_in": "infrared", "gruneisen_parameter": 1.51, "slope_cm-1_per_GPa": 2.4, "kinetic_energy_and_motion": "Si 92%"}, {"frequency_cm-1": 343, "symmetry": "B3g", "allowed_in": "Raman", "gruneisen_parameter": 1.71, "slope_cm-1_per_GPa": 2.7, "kinetic_energy_and_motion": "Si 84%, Ru 16%; stretches Ru–Si"}, {"frequency_cm-1": 344, "symmetry": "B1g", "allowed_in": "Raman", "gruneisen_parameter": 1.85, "slope_cm-1_per_GPa": 3.0, "kinetic_energy_and_motion": "Si 82%, Ru 18%; stretches Ru–Si"}, {"frequency_cm-1": 349, "symmetry": "B1u", "allowed_in": "infrared", "gruneisen_parameter": 1.48, "slope_cm-1_per_GPa": 2.4, "kinetic_energy_and_motion": "Si 94%; stretches Ru–Si"}, {"frequency_cm-1": 349, "symmetry": "Au", "allowed_in": "neither Raman nor infrared", "gruneisen_parameter": 1.7, "slope_cm-1_per_GPa": 2.8, "kinetic_energy_and_motion": "Si 95%; stretches Ru–Si"}, {"frequency_cm-1": 350, "symmetry": "B2g", "allowed_in": "Raman", "gruneisen_parameter": 1.26, "slope_cm-1_per_GPa": 2.0, "kinetic_energy_and_motion": "Si 95%"}, {"frequency_cm-1": 359, "symmetry": "Au", "allowed_in": "neither Raman nor infrared", "gruneisen_parameter": 1.43, "slope_cm-1_per_GPa": 2.4, "kinetic_energy_and_motion": "Si 98%"}, {"frequency_cm-1": 364, "symmetry": "B3g", "allowed_in": "Raman", "gruneisen_parameter": 1.6, "slope_cm-1_per_GPa": 2.7, "kinetic_energy_and_motion": "Si 92%; stretches Ru–Si"}, {"frequency_cm-1": 369, "symmetry": "Ag", "allowed_in": "Raman", "gruneisen_parameter": 1.72, "slope_cm-1_per_GPa": 2.9, "kinetic_energy_and_motion": "Si 95%; stretches Ru–Si"}, {"frequency_cm-1": 372, "symmetry": "B2g", "allowed_in": "Raman", "gruneisen_parameter": 1.89, "slope_cm-1_per_GPa": 3.2, "kinetic_energy_and_motion": "Si 80%, Ru 20%; stretches Ru–Si"}, {"frequency_cm-1": 375, "symmetry": "B2u", "allowed_in": "infrared", "gruneisen_parameter": 1.63, "slope_cm-1_per_GPa": 2.8, "kinetic_energy_and_motion": "Si 96%; stretches Ru–Si"}, {"frequency_cm-1": 376, "symmetry": "B1g", "allowed_in": "Raman", "gruneisen_parameter": 1.54, "slope_cm-1_per_GPa": 2.7, "kinetic_energy_and_motion": "Si 85%, Ru 15%"}, {"frequency_cm-1": 411, "symmetry": "B1u", "allowed_in": "infrared", "gruneisen_parameter": 1.77, "slope_cm-1_per_GPa": 3.4, "kinetic_energy_and_motion": "Si 96%; stretches Ru–Si"}, {"frequency_cm-1": 416, "symmetry": "B1g", "allowed_in": "Raman", "gruneisen_parameter": 1.86, "slope_cm-1_per_GPa": 3.6, "kinetic_energy_and_motion": "Si 90%; stretches Ru–Si"}, {"frequency_cm-1": 421, "symmetry": "B3g", "allowed_in": "Raman", "gruneisen_parameter": 1.78, "slope_cm-1_per_GPa": 3.5, "kinetic_energy_and_motion": "Si 90%; stretches Ru–Si"}, {"frequency_cm-1": 423, "symmetry": "B3u", "allowed_in": "infrared", "gruneisen_parameter": 1.56, "slope_cm-1_per_GPa": 3.0, "kinetic_energy_and_motion": "Si 96%; stretches Ru–Si"}, {"frequency_cm-1": 426, "symmetry": "B2g", "allowed_in": "Raman", "gruneisen_parameter": 1.79, "slope_cm-1_per_GPa": 3.5, "kinetic_energy_and_motion": "Si 91%; stretches Ru–Si"}, {"frequency_cm-1": 426, "symmetry": "Ag", "allowed_in": "Raman", "gruneisen_parameter": 1.85, "slope_cm-1_per_GPa": 3.6, "kinetic_energy_and_motion": "Si 88%; stretches Ru–Si"}, {"frequency_cm-1": 433, "symmetry": "B2u", "allowed_in": "infrared", "gruneisen_parameter": 2.03, "slope_cm-1_per_GPa": 4.1, "kinetic_energy_and_motion": "Si 82%, Ru 18%; stretches Ru–Si"}, {"frequency_cm-1": 435, "symmetry": "Au", "allowed_in": "neither Raman nor infrared", "gruneisen_parameter": 1.89, "slope_cm-1_per_GPa": 3.8, "kinetic_energy_and_motion": "Si 85%, Ru 15%; stretches Ru–Si"}, {"frequency_cm-1": 437, "symmetry": "B3u", "allowed_in": "infrared", "gruneisen_parameter": 2.02, "slope_cm-1_per_GPa": 4.1, "kinetic_energy_and_motion": "Si 84%, Ru 16%; stretches Ru–Si"}, {"frequency_cm-1": 439, "symmetry": "B3g", "allowed_in": "Raman", "gruneisen_parameter": 2.03, "slope_cm-1_per_GPa": 4.1, "kinetic_energy_and_motion": "Si 84%, Ru 16%; stretches Ru–Si"}, {"frequency_cm-1": 443, "symmetry": "B1u", "allowed_in": "infrared", "gruneisen_parameter": 1.72, "slope_cm-1_per_GPa": 3.5, "kinetic_energy_and_motion": "Si 84%, Ru 16%; stretches Ru–Si"}, {"frequency_cm-1": 445, "symmetry": "B1g", "allowed_in": "Raman", "gruneisen_parameter": 1.76, "slope_cm-1_per_GPa": 3.6, "kinetic_energy_and_motion": "Si 86%; stretches Ru–Si"}, {"frequency_cm-1": 447, "symmetry": "B3u", "allowed_in": "infrared", "gruneisen_parameter": 1.66, "slope_cm-1_per_GPa": 3.4, "kinetic_energy_and_motion": "Si 85%; stretches Ru–Si"}, {"frequency_cm-1": 448, "symmetry": "B2u", "allowed_in": "infrared", "gruneisen_parameter": 1.69, "slope_cm-1_per_GPa": 3.5, "kinetic_energy_and_motion": "Si 91%; stretches Ru–Si"}, {"frequency_cm-1": 458, "symmetry": "Au", "allowed_in": "neither Raman nor infrared", "gruneisen_parameter": 1.62, "slope_cm-1_per_GPa": 3.4, "kinetic_energy_and_motion": "Si 98%; stretches Ru–Si"}, {"frequency_cm-1": 462, "symmetry": "B3g", "allowed_in": "Raman", "gruneisen_parameter": 1.56, "slope_cm-1_per_GPa": 3.3, "kinetic_energy_and_motion": "Si 86%; stretches Ru–Si"}, {"frequency_cm-1": 488, "symmetry": "B2g", "allowed_in": "Raman", "gruneisen_parameter": 1.51, "slope_cm-1_per_GPa": 3.4, "kinetic_energy_and_motion": "Si 86%; stretches Ru–Si"}, {"frequency_cm-1": 488, "symmetry": "B2u", "allowed_in": "infrared", "gruneisen_parameter": 1.45, "slope_cm-1_per_GPa": 3.3, "kinetic_energy_and_motion": "Si 98%; stretches Ru–Si"}, {"frequency_cm-1": 489, "symmetry": "B1g", "allowed_in": "Raman", "gruneisen_parameter": 1.48, "slope_cm-1_per_GPa": 3.3, "kinetic_energy_and_motion": "Si 96%; stretches Ru–Si"}, {"frequency_cm-1": 489, "symmetry": "Ag", "allowed_in": "Raman", "gruneisen_parameter": 1.4, "slope_cm-1_per_GPa": 3.2, "kinetic_energy_and_motion": "Si 96%; stretches Ru–Si"}, {"frequency_cm-1": 497, "symmetry": "Ag", "allowed_in": "Raman", "gruneisen_parameter": 1.52, "slope_cm-1_per_GPa": 3.5, "kinetic_energy_and_motion": "Si 99%; stretches Ru–Si"}, {"frequency_cm-1": 498, "symmetry": "B1u", "allowed_in": "infrared", "gruneisen_parameter": 1.52, "slope_cm-1_per_GPa": 3.5, "kinetic_energy_and_motion": "Si 86%; stretches Ru–Si"}, {"frequency_cm-1": 500, "symmetry": "Au", "allowed_in": "neither Raman nor infrared", "gruneisen_parameter": 1.49, "slope_cm-1_per_GPa": 3.4, "kinetic_energy_and_motion": "Si 95%; stretches Ru–Si"}, {"frequency_cm-1": 513, "symmetry": "B2g", "allowed_in": "Raman", "gruneisen_parameter": 1.52, "slope_cm-1_per_GPa": 3.6, "kinetic_energy_and_motion": "Si 96%; stretches Ru–Si"}], "bulk_modulus_GPa": 216, "percent_change_of_axes_for_1_percent_of_volume": {"a": 0.38, "b": 0.28, "c": 0.34}}, "ground_state": {"method": "r²SCAN", "program": "dft", "energy_above_hull_meV_per_atom": 0, "magnetic_order": "none"}, "notes_on_the_results": {"notes": ["A separate calculation of its harmonic spectrum, by frozen waves, found no imaginary mode at its own wavevectors.", "The remaining notes are on the crystal's structure and ground state.", "Learned potentials relaxed some other structures of this formula and put them higher, and DFT didn't calculate them, so one may still be lower."]}, "run_times": {"this_property": ["r²SCAN relaxation in a fixed cell, 6 runs (40 atoms, 90 k-points): from 30 s (3 steps) to 59 s (5 steps) on 16 vCPUs, summing to 4.7 min.", "r²SCAN DFPT Γ-point phonons with their ground state, 3 runs (40 atoms, 90 k-points): 4.8 to 5.7 min each on 16 vCPUs (AMD EPYC), summing to 15 min.", "Together these used 5.4 vCPU-hours."]}}